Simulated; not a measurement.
{"formula": "Al2SeS2", "space_group": "I4_1md", "property": "surface energy and band edges", "of": {"face": "(1 1 0)", "termination": "Al, with half a plane of S at 0.13 Å and Se at 1.33 Å beneath it as cut"}, "method": {"name": "r²SCAN+rVV10 on a slab, with HSE06 for the band edges that are marked so", "program": "dft", "known_error": "In our tests on ten faces, ionisation energies were on average 0.4 eV off in HSE06 and 0.8 in r²SCAN, and up to 1.1 and 1.7 too low (MgO), and seven faces' affinities 0.3 and 0.4 eV off on average, and up to 0.9 and 1.2; the surface energy is untested."}, "notes": ["The band edges are the crystal's own, and leave out the face's states in the gap.", "The cut isn't flat, but goes round some atoms.", "The cut breaks 8.0 Al–S (2.30 Å) bonds per nm², for the two new faces together.", "The slab is bare and stoichiometric. A learned potential (PET-OMat) chose its cut and starting positions, from which r²SCAN+rVV10 relaxed it, with its middle held. A reconstruction may have been missed.", "The remaining notes are on the crystal's structure and ground state.", "The gap in r²SCAN+rVV10 is typically 20 to 30% too narrow, by our tests."], "caution": "Some of these results are doubtful; see the notes after them.", "structure": {"cell": {"a": 6.825, "c": 10.322}, "sites": [["Al", "8b", 0, 0.2252, 0], ["Se", "4a", 0, 0, 0.6149], ["S", "8b", 0, 0.253, 0.219]], "relaxed_in": "r²SCAN+rVV10", "starting_structure": "a calculated one, made by putting other elements into a structure from the Materials Project or the Crystallography Open Database and relaxing it with the learned potential PET-OMat", "slab": {"atoms": 50, "thickness_A": 24.1, "surface_cell": {"a": 7.07, "b": 7.07, "gamma": 93.8}}}, "values": {"surface_energy_J_per_m2": 0.66, "ionisation_energy_eV": 6.18, "electron_affinity_eV": 2.89, "ionisation_energy_hse06_eV": 6.53, "electron_affinity_hse06_eV": 2.72, "gap_at_face_eV": 3.18, "filled_surface_states_above_valence_top_eV": 0.11, "tensile_surface_stress_averaged_over_directions_N_per_m": -0.2, "outer_atoms_move_out_from_slab_middle_A": {"Al": -0.63}}, "ground_state": {"method": "r²SCAN+rVV10", "program": "dft", "energy_above_hull_meV_per_atom": 20, "magnetic_order": "none"}, "notes_on_the_results": {"notes": ["Relaxing forms new Al–S bonds of 2.27 Å in place of severed ones.", "It moves Al atoms by up to 1.4 Å, so the values are of a face that has rearranged, and may no longer end as it was cut."]}, "run_times": {"this_property": ["The learned potential PET-OMat, first guess at the structure, which DFT may not use (10 atoms): 10 s on 4 vCPUs (AMD EPYC).", "The learned potential PET-OMat, screening and relaxations of candidate slabs, 4 runs (at most 128 atoms): from 83 s (1 face) to 13 min (12 faces) on 16 vCPUs (AMD EPYC), summing to 20 min.", "r²SCAN+rVV10 relaxation in a fixed cell, 7 runs (cell with vacuum): from 21 s (30 atoms, 9 k-points, 5 steps) to 3.9 min (80 atoms, 24 k-points, 6 steps) on 16 vCPUs (AMD EPYC), summing to 9.2 min.", "r²SCAN+rVV10 single point, 11 runs: from 12 s (40 atoms, 4 k-points, cell with vacuum) to 3.7 min (80 atoms, 40 k-points, cell with vacuum) on 16 vCPUs (AMD EPYC), summing to 13 min.", "r²SCAN+rVV10 single point, 4 runs: from 13 s (10 atoms, 45 k-points) to 24 s (30 atoms, 4 k-points, cell with vacuum) on 4 vCPUs, summing to 69 s.", "r²SCAN+rVV10 single point with band energies, 3 runs (cell with vacuum): from 48 s (50 atoms, 9 k-points, bands at 20 k-points) to 3.9 min (80 atoms, 40 k-points, bands at 17 k-points) on 16 vCPUs (AMD EPYC), summing to 5.7 min.", "r²SCAN+rVV10 single point with band energies (10 atoms, 3×3×3 k-mesh, bands at 1 k-point): 6 s on 4 vCPUs (AMD EPYC).", "HSE06 single point with band energies (10 atoms, 3×3×3 k-mesh, bands at 2 k-points): 11 s on 16 vCPUs (AMD EPYC).", "HSE06 single point, 3 runs (cell with vacuum): from 27 s (30 atoms, 4 k-points) to 3.5 min (60 atoms, 6 k-points) on 16 vCPUs (AMD EPYC), summing to 4.8 min.", "Together these used 14 vCPU-hours.", "These runs were for 3 cuts of its faces together."]}}